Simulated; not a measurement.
{"title": "A matched pair for the selective deposition of HfO₂: HfCl₄, with AcOH as the inhibitor, on oxidised TiN and on SiO₂", "precursor": "HfCl₄ [hafnium tetrachloride]", "inhibitor": "AcOH [acetic acid]", "co-reactant": "H₂O [water]", "series": ["Selective deposition: HfCl₄ [hafnium tetrachloride], after AcOH [acetic acid], on two surfaces. The first is each member in turn, and the second is amorphous SiO₂ with 4.1 OH per nm²", "Selective deposition: HfCl₄ [hafnium tetrachloride], after each inhibitor, on two surfaces. The first is TiN(111), with a full layer of O in the places of the next N, and H on one O in three, and the second is amorphous SiO₂ with 4.1 OH per nm²"], "method": "Plane-wave PAW DFT, on periodic slabs. Learned potentials quenched any glass and proposed the poses and paths, and r²SCAN+rVV10 refined the lowest, so it gives the structures, bond lengths and charges. The other functionals' energies are single points on those structures, with hybrids only where the slab has a gap. A lower pose or path may exist, and only a few sorts of first reaction were searched. On a layer those were up to three sorts at what is left of the surface, and one attack on the inhibitor.", "known_errors": "Such calculations failed our test of whether they predict a measured selectivity. A kinetic rule, which we fixed beforehand, turned their energies into a call of growth on one surface, on the other, or with no selectivity. It was right for 22 of 50 published cases (44%), where always saying “no selectivity” is right for 25. Of the 25 selective cases it got 6 and had 3 backwards, and it called 9 of the other 25 selective. Where all the functionals agreed it was right for 19 of 38. On 24 further cases it got 11, as does that same guess. This tests the slabs, the energies and that rule together, and says nothing of any one energy's accuracy. The simpler comparisons of rates that are given here weren't tested themselves, and neither they nor the methods' agreement should be read as a forecast of whether or where a film grows. Each surface is one small, ideal patch, which is taken to stay as it is. A rate is that of the most reactive site that was found, however scarce, so a face with few such sites can seem as reactive as one with many. Steps, grain boundaries, dirt, later reactions, the precursor's decomposition in the gas and the growth of nuclei are left out, so a ratio of first steps' rates isn't a film's selectivity. This method's transition states missed our check against measurements: r²SCAN+rVV10 put 18 of 19, mostly of small molecules on silicon and metals, lower against the gas than experiments do, and was off by 0.38 eV on average (76% of their mean size, or 3.7 decades in a rate at 250 °C), and rev-vdW-DF2 by 0.30 eV (59%). A second check judged r²SCAN+rVV10's mean errors by pass marks that we fixed beforehand. Its measurements are mostly of small molecules, and its desorptions mostly of weakly bound ones, near 200 K. The 55 free-energy barriers to desorption from metals were 22% off, mostly too high, which passes, but is no better than guessing one value for all (rev-vdW-DF2 was 30% off, mostly too low, and misses). Without Au and Ag r²SCAN+rVV10's error is 32%, which would miss. The 31 on bare oxides and graphite were 18% off, which passes (rev-vdW-DF2 was 29% off, and misses). The 20 prefactors of desorption were 1.5 decades off, mostly too high, which only just passes, but is no better than guessing one value for all. The 16 free-energy barriers to a first reaction on metals were 26% off, mostly too low, which misses (rev-vdW-DF2 was 26% off, mostly too low, and misses). The 14 free-energy barriers to a layer's decomposition on metals were 51% off, mostly too high, which misses, and is no better than guessing one value for all (rev-vdW-DF2 was 50% off, and misses). The worst was four times too high, in a perfect layer that left its fragments no free site, and 3 more layers gave no value. The 10 chances that a precursor reacts at a collision were 4.2 decades off, too high in 8, which misses, and is no better than guessing one value for all (rev-vdW-DF2 was 4.0 decades off, too high in 8, and misses). About half of those references are our estimates from the dose that saturates a face, whereas the calculation is for its best site. The 12 chances that H₂ or CH₄ reacts at a collision with a metal were 1.6 decades off, too high in 12, which passes (rev-vdW-DF2 was 1.0 decades off, too high in 10, and passes). The 43 full layers' densities were 27% off, which misses. On metals the outcome was right for 42 of 43 molecules that react on heating, and 18 of 27 that leave whole, which misses. Another 5 of its slowest cases hadn't ended. No rate was checked for a precursor of Mo, Ru or Hf, on a native oxide, or for any precursor on a layer. Our oxidised TiN ends in a closed, ordered layer, in which each O is bonded to three Ti, with no terminal OH or open Ti. In r²SCAN+rVV10 at 250 °C, eight inhibitors reacted 3 to 26 decades more slowly on it than on our amorphous TiO₂, so a real, disordered oxide on TiN may be far more reactive. The SiO₂ slab isn't in its lowest form. The values here count from the slab as it was prepared, unless they say otherwise.", "definitions": "Energies are electronic ones, in eV, with no zero-point term. A binding energy, a top and a reaction energy count from the surface and the molecule apart, and are negative where they lie lower. A reaction's top is its highest saddle, or what stands in for one, and its products may lie higher still. Its barrier is that top above the whole molecule's bound state, as it's given. No barrier was searched between that state and the gas or a path's start, so the desorption barrier is taken as the binding's size. A reaction's values are those of the site where its path was followed, and its product may lie lower at another. A table of the fastest reaction's rates takes each method's own fastest at each temperature. But on a layer each reaction's way in from the gas was followed too, and gives the top where it's the harder step. A layer's loss counts from the intact layer, with any co-reactant apart. It's that of one of the better-held molecules, so a weaker one may go sooner, and the last ones later. A method that has no value for it is given r²SCAN+rVV10's in the fates. Those and the uptakes are a freshly dosed layer's, before any co-reactant. A star marks what is bound to the surface, and ·H a molecule or ligand that has taken up a hydrogen.", "rates": {"about": "Rates are by transition-state theory, from each named method's energies on r²SCAN+rVV10's structures, with a value for each temperature. The spread is the range of the methods' logarithms. rev-vdW-DF2 and optB88-vdW are close kin, so their agreement shows little. Gases are ideal, with their translation, rigid rotation, symmetry number and spin. Calculated vibrations are r²SCAN+rVV10's harmonic ones, of the whole molecule and of the surface's light atoms that it engages. A small imaginary one counts as real, and any under 50 cm⁻¹ is raised to that. Vibrations from the clean face are r²SCAN+rVV10's harmonic ones for the same sort of state without the inhibitor, so they leave out any entropy that crowding takes. Estimated vibrations come from a rule of ours, which turns a gas's rigid motions into soft vibrations and is fitted to calculated ones, so their prefactors are only typical ones. On 919 calculated states, most of them outside that fit, it misses the free energy's thermal part by 12% on average (about 13-fold in a rate at 280 °C), and by far more with bulky ligands, so it's shifted to match a like calculated state where there is one. Every site is taken to cover 0.2 nm², to match the calculated one, to ignore its neighbours and to trap each molecule that strikes it while it's empty. Desorption follows from that by detailed balance. “At once” marks a constant over kT/h, about 10¹³ s⁻¹, where this theory fails and no spread is given. A reaction's rate is how fast an unreacted site is converted for good, if that were its only reaction. A product can fall back until its by-product leaves, or until a further step uses it up, which is assumed to take a second. Only the time that a site spends unreacted is counted, so a rate can exceed that step's. A layer's group that leaves as a molecule counts as lost only once it's in the gas. The rate includes the wait for a molecule, so it can't exceed the collisions, and methods that all reach that limit may still differ on the barrier. Tunnelling, other conformers and a weakly bound molecule's free gliding are left out, so the spread isn't the whole error. These are single steps on an ideal face, and not rates of growth.", "celsius": [150, 250, 350], "pressures_Pa": {"precursor": 10, "inhibitor": 100, "co-reactant": 100}}, "surfaces": {"oxidised TiN": {"is": "TiN(111), with a full layer of O in the places of the next N, and H on one O in three", "note": "The full, ordered layer is an idealised ending.", "work_function_eV": {"r²SCAN+rVV10": 3.53}}, "SiO₂": {"is": "amorphous SiO₂ with 4.1 OH per nm²", "note": "This is one patch of 1.5 nm² of one glass, whose sites differ from each other and from other patches'. It has strained small rings, and hollows about 5 Å deep.", "slab's_band_edges_from_the_vacuum_eV": {"r²SCAN+rVV10": {"highest_filled": -8.15, "lowest_empty": -1.93}, "HSE06-D3(BJ)": {"highest_filled": -9.09, "lowest_empty": -1.75}}}}, "precursor_on_the_clean_surfaces": {"oxidised TiN": {"cell": "0.93 nm², 112 atoms before the gas, 3×3 k-points and 540 eV", "doubts": ["Some of these results are doubtful; see the notes after them."], "whole_molecule": {"held_by": "1 bond between its Hf and the face's O and 3 hydrogen bonds between its Cl and the face's H", "shortest_distances_Å": {"its Hf to the face's O": 2.01, "its Cl to the face's H": 1.93}, "its_most_stretched_bond": "Hf–Cl, by 6%", "bader_charge_of_the_bound_molecule_e": -0.05, "binding_energy_eV": {"r²SCAN+rVV10": -1.36, "rev-vdW-DF2": -1.13, "optB88-vdW": -1.34, "spread": "0.23 eV (17%)"}, "vibrations": "calculated", "desorption": {"log10_prefactor_per_second_at_250_C": 18.1, "log10_rate_constant_per_second": {"r²SCAN+rVV10": [2.4, 5.4, 7.4], "rev-vdW-DF2": [5.1, 7.6, 9.2], "optB88-vdW": [2.7, 5.6, 7.6], "spread": [2.7, 2.2, 1.8]}}}, "fastest_reaction_by_r²SCAN+rVV10_at_250_C": {"equation": "O–H* + HfCl₄ → O–HfCl₃* + HCl", "doubts": ["Some of these results are doubtful; see the notes after them."], "sort": "exchange of its Cl with the face's O–H", "lengths_at_its_top_Å": {"O–H, parting": 1.54, "H–Cl, forming": 1.36, "Hf–O, forming": 2.19}, "barrier_eV": {"r²SCAN+rVV10": 0.76, "rev-vdW-DF2": 0.72, "optB88-vdW": 0.73, "spread": "0.04 eV (5%)"}, "top_eV": {"r²SCAN+rVV10": -0.6, "rev-vdW-DF2": -0.42, "optB88-vdW": -0.61, "spread": "0.19 eV (32%)"}, "reaction_energy_with_the_by_product_in_the_gas_eV": {"r²SCAN+rVV10": -1.3, "rev-vdW-DF2": -1.12, "optB88-vdW": -1.27, "spread": "0.18 eV (14%)"}, "desorption_barrier_of_the_by_product_eV": {"r²SCAN+rVV10": 0.26, "rev-vdW-DF2": 0.24, "optB88-vdW": 0.3, "spread": "0.06 eV (23%)"}, "vibrations": "calculated", "log10_prefactor_per_second_at_250_C": 13.4, "notes_on_the_results": {"doubts": ["An approximate top stands in for its transition state, so its rate is rough.", "Its saddle is DFT's version of a proposed path's top, and wasn't joined to the reactants and the product, so a higher one may lie on the way."]}}, "log10_rate_of_the_fastest_reaction_per_site_per_second": {"r²SCAN+rVV10": [4.1, 4.1, 3.9], "rev-vdW-DF2": [4.0, 3.5, 2.9], "optB88-vdW": [4.1, 4.1, 3.9], "spread": [0.1, 0.6, 1.0]}, "notes_on_the_results": {"doubts": ["One of the face's protons moved to, or well towards, another atom under the bound molecule. The binding includes that, and no barrier to it was searched for."]}}, "SiO₂": {"cell": "1.45 nm², 101 atoms before the gas, 1×1 k-points and 540 eV", "whole_molecule": {"held_by": "2 bonds between its Hf and the face's O and 2 hydrogen bonds between its Cl and the face's H", "shortest_distances_Å": {"its Hf to the face's O": 2.32, "its Cl to the face's H": 2.36}, "its_most_stretched_bond": "Hf–Cl, by 6%", "bader_charge_of_the_bound_molecule_e": -0.04, "binding_energy_eV": {"r²SCAN+rVV10": -1.32, "rev-vdW-DF2": -1.03, "optB88-vdW": -1.28, "HSE06-D3(BJ)": -1.36, "ωB97M-V": -1.44, "spread": "0.41 eV (31%)"}, "vibrations": "calculated", "desorption": {"log10_prefactor_per_second_at_250_C": 17.4, "log10_rate_constant_per_second": {"r²SCAN+rVV10": [3.0, 5.7, 7.6], "rev-vdW-DF2": [6.4, 8.5, 9.9], "optB88-vdW": [3.5, 6.2, 8.0], "HSE06-D3(BJ)": [2.5, 5.4, 7.3], "ωB97M-V": [1.6, 4.6, 6.7], "spread": [4.8, 3.9, 3.2]}}}, "fastest_reaction_by_r²SCAN+rVV10_at_250_C": {"equation": "O–H* + HfCl₄ → O–HfCl₃* + HCl", "sort": "exchange of its Cl with the face's O–H", "lengths_at_its_top_Å": {"O–H, parting": 1.39, "H–Cl, forming": 1.43, "Hf–O, forming": 2.1}, "barrier_eV": {"r²SCAN+rVV10": 0.59, "rev-vdW-DF2": 0.57, "optB88-vdW": 0.59, "HSE06-D3(BJ)": 0.63, "ωB97M-V": 0.72, "spread": "0.15 eV (25%)"}, "top_eV": {"r²SCAN+rVV10": -0.73, "optB88-vdW": -0.69, "HSE06-D3(BJ)": -0.73, "ωB97M-V": -0.72}, "reaction_energy_with_the_by_product_in_the_gas_eV": {"r²SCAN+rVV10": -0.56, "rev-vdW-DF2": -0.43, "optB88-vdW": -0.59, "HSE06-D3(BJ)": -0.66, "ωB97M-V": -0.67, "spread": "0.24 eV (43%)"}, "desorption_barrier_of_the_by_product_eV": {"r²SCAN+rVV10": 0.5, "rev-vdW-DF2": 0.4, "optB88-vdW": 0.49, "HSE06-D3(BJ)": 0.43, "ωB97M-V": 0.49, "spread": "0.10 eV (20%)"}, "vibrations": "calculated", "log10_prefactor_per_second_at_250_C": 12.5}, "log10_rate_of_the_fastest_reaction_per_site_per_second": {"r²SCAN+rVV10": [4.2, 4.1, 4.0], "rev-vdW-DF2": [4.1, 3.7, 3.1], "optB88-vdW": [4.2, 4.1, 4.0], "HSE06-D3(BJ)": [4.2, 4.1, 4.0], "ωB97M-V": [4.1, 4.1, 4.0], "spread": [0.1, 0.4, 0.9]}}}, "inhibitor_on_the_clean_surfaces": {"oxidised TiN": {"cell": "0.93 nm², 112 atoms before the gas, 3×3 k-points and 540 eV", "whole_molecule": {"held_by": "1 hydrogen bond between its H and the face's O and 2 hydrogen bonds between its O and the face's H", "shortest_distances_Å": {"its H to the face's O": 1.59, "its O to the face's H": 1.67}, "its_most_stretched_bond": "O–H, by 4%", "bader_charge_of_the_bound_molecule_e": -0.01, "binding_energy_eV": {"r²SCAN+rVV10": -0.96, "rev-vdW-DF2": -0.89, "optB88-vdW": -0.97, "spread": "0.08 eV (8%)"}, "vibrations": "calculated", "desorption": {"log10_prefactor_per_second_at_250_C": 17.2, "log10_rate_constant_per_second": {"r²SCAN+rVV10": [6.5, 8.6, 10.0], "rev-vdW-DF2": [7.5, 9.4, 10.6], "optB88-vdW": [6.4, 8.5, 9.9], "spread": [1.1, 0.9, 0.7]}}}, "fastest_reaction_by_r²SCAN+rVV10_at_250_C": {"equation": "OH* + AcOH → OAc* + H₂O", "doubts": ["Some of these results are doubtful; see the notes after them."], "sort": "condensation of its O–H with the face's O–H group", "lengths_at_its_top_Å": {"O–H, parting": 1.47, "H–O, forming": 1.0, "Ti–O, forming": 2.06}, "barrier_eV": {"r²SCAN+rVV10": 2.55, "rev-vdW-DF2": 2.56, "optB88-vdW": 2.54, "spread": "0.02 eV (1%)"}, "top_eV": {"r²SCAN+rVV10": 1.58, "rev-vdW-DF2": 1.68, "optB88-vdW": 1.57, "spread": "0.11 eV (7%)"}, "reaction_energy_with_the_by_product_in_the_gas_eV": {"r²SCAN+rVV10": 0.18, "rev-vdW-DF2": 0.19, "optB88-vdW": 0.11, "spread": "0.08 eV (44%)"}, "desorption_barrier_of_the_by_product_eV": {"r²SCAN+rVV10": 0.81, "rev-vdW-DF2": 0.74, "optB88-vdW": 0.77, "spread": "0.07 eV (9%)"}, "vibrations": "calculated", "log10_prefactor_per_second_at_250_C": 12.2, "notes_on_the_results": {"doubts": ["Another proposed path, which might be lower, came to nothing in DFT.", "Its saddle is very loose, or another motion's."]}}, "log10_rate_of_the_fastest_reaction_per_site_per_second": {"r²SCAN+rVV10": [-19.4, -15.6, -13.1], "rev-vdW-DF2": [-20.5, -16.5, -13.8], "optB88-vdW": [-19.3, -15.5, -13.0], "spread": [1.2, 1.0, 0.8]}}, "SiO₂": {"cell": "1.45 nm², 101 atoms before the gas, 1×1 k-points and 540 eV", "whole_molecule": {"held_by": "2 hydrogen bonds between its O and the face's H and 1 hydrogen bond between its H and the face's O", "shortest_distances_Å": {"its O to the face's H": 1.74, "its H to the face's O": 1.82}, "bader_charge_of_the_bound_molecule_e": 0.03, "binding_energy_eV": {"r²SCAN+rVV10": -1.1, "rev-vdW-DF2": -1.05, "optB88-vdW": -1.18, "HSE06-D3(BJ)": -1.12, "ωB97M-V": -1.06, "spread": "0.13 eV (12%)"}, "vibrations": "calculated", "desorption": {"log10_prefactor_per_second_at_250_C": 17.8, "log10_rate_constant_per_second": {"r²SCAN+rVV10": [5.9, 8.2, 9.7], "rev-vdW-DF2": [6.5, 8.7, 10.1], "optB88-vdW": [4.9, 7.4, 9.0], "HSE06-D3(BJ)": [5.7, 8.0, 9.6], "ωB97M-V": [6.4, 8.6, 10.0], "spread": [1.6, 1.3, 1.1]}}}, "fastest_reaction_by_r²SCAN+rVV10_at_250_C": {"equation": "OH* + AcOH → OAc* + H₂O", "sort": "condensation of its O–H with the face's O–H group", "lengths_at_its_top_Å": {"O–H, parting": 1.17, "Si–O, parting": 1.78, "H–O, forming": 1.22, "Si–O, forming": 1.84}, "barrier_eV": {"r²SCAN+rVV10": 1.08, "rev-vdW-DF2": 1.09, "optB88-vdW": 1.15, "HSE06-D3(BJ)": 1.16, "ωB97M-V": 1.15, "spread": "0.08 eV (7%)"}, "top_eV": {"r²SCAN+rVV10": -0.02, "rev-vdW-DF2": 0.04, "optB88-vdW": -0.04, "HSE06-D3(BJ)": 0.04, "ωB97M-V": 0.09, "spread": "0.13 eV"}, "reaction_energy_with_the_by_product_in_the_gas_eV": {"r²SCAN+rVV10": 0.02, "rev-vdW-DF2": 0.08, "optB88-vdW": -0.01, "HSE06-D3(BJ)": 0.03, "ωB97M-V": -0.02, "spread": "0.10 eV"}, "the_same_with_the_product_settled_to_a_lower_form_which_the_rates_do_not_use_eV": {"r²SCAN+rVV10": -0.14, "rev-vdW-DF2": -0.14, "optB88-vdW": -0.2, "HSE06-D3(BJ)": -0.17, "ωB97M-V": -0.16, "spread": "0.06 eV (43%)"}, "desorption_barrier_of_the_by_product_eV": {"r²SCAN+rVV10": 0.55, "rev-vdW-DF2": 0.53, "optB88-vdW": 0.59, "HSE06-D3(BJ)": 0.54, "ωB97M-V": 0.48, "spread": "0.11 eV (20%)"}, "vibrations": "calculated", "log10_prefactor_per_second_at_250_C": 12.2}, "log10_rate_of_the_fastest_reaction_per_site_per_second": {"r²SCAN+rVV10": [-0.1, 0.0, 0.0], "rev-vdW-DF2": [-0.7, -0.6, -0.6], "optB88-vdW": [-0.5, 0.1, 0.1], "HSE06-D3(BJ)": [-0.9, -0.6, -0.6], "ωB97M-V": [-1.3, -1.1, -0.9], "spread": [1.2, 1.2, 1.0]}, "other_reactions": [{"equation": "AcOH → OAc* + H*, by O–H scission, opening one of the face's Si–O bonds", "doubts": ["Its top is the highest structure on the lowest way through all that DFT's search calculated, and may be no true saddle.", "Some of these results are doubtful; see the notes after them."], "r²SCAN+rVV10": {"top_eV": -0.06, "reaction_energy_eV": -0.92}, "notes_on_the_results": {"doubts": ["At 250 °C its product mostly falls back.", "Its top has no imaginary vibration among the atoms that were moved, so it's very flat, or needs more of the face to move."]}}]}}, "inhibitor_layers": {"oxidised TiN": {"no_layer": "No layer was built, since by r²SCAN+rVV10 the whole molecule leaves within a second even at 100 °C, and no reaction that was found would leave a lasting product within an hour at 1 kPa and up to 400 °C."}, "SiO₂": {"form": "a layer of C₂H₃O₂ from AcOH, held by O–Si bonds, in place of some of the face's OH (AcOH + OH* → C₂H₃O₂* + H₂O)", "molecules_in_the_cell": 5, "molecules_per_nm2": 3.4, "height_Å": 2.2, "bonds_to_the_face": {"O–Si": {"for_each_molecule": 1.0, "mean_Å": 1.65}}, "hydrogen_bonds": {"the face's O–H to its O": {"for_each_molecule": 0.2, "mean_Å": 1.73}}, "share_of_the_face_hidden_from_above": 0.6, "widest_opening_from_above_Å": 4.5, "widest_opening_with_one_missing_Å": 7.0, "face's_protons_left_in_the_cell": {"O–H": 1}, "energy_of_adding_the_first_eV": {"r²SCAN+rVV10": -0.14, "rev-vdW-DF2": -0.14, "optB88-vdW": -0.2, "HSE06-D3(BJ)": -0.17, "ωB97M-V": -0.16, "spread": "0.06 eV (43%)"}, "loss_by_heat": {"equation": "C₂H₃O₂* + H* → AcOH", "doubts": ["Some of these results are doubtful; see the notes after them."], "top_eV": {"r²SCAN+rVV10": 1.04, "rev-vdW-DF2": 0.92, "optB88-vdW": 0.96, "HSE06-D3(BJ)": 1.13, "ωB97M-V": 1.04, "spread": "0.21 eV (20%)"}, "reaction_energy_with_the_by_product_in_the_gas_eV": {"r²SCAN+rVV10": 1.58, "rev-vdW-DF2": 1.35, "optB88-vdW": 1.54, "HSE06-D3(BJ)": 1.57, "ωB97M-V": 1.6, "spread": "0.25 eV (16%)"}, "vibrations": "calculated", "log10_rate_per_molecule_per_second": {"r²SCAN+rVV10": [0.2, 3.3, 5.2], "rev-vdW-DF2": [2.6, 4.8, 6.3], "optB88-vdW": [0.8, 3.9, 5.8], "HSE06-D3(BJ)": [0.0, 2.8, 4.6], "ωB97M-V": [0.0, 3.3, 5.2], "spread": [2.6, 2.0, 1.7]}, "notes_on_the_results": {"doubts": ["The step C₂H₃O₂* + H* → AcOH uses up a cell's 1 remaining acidic H, so by itself it can take at most 1 of its 5 molecules, and only thins the layer.", "The layer is crowded, in that its weakest molecule gains 0.3 eV less than a lone one in r²SCAN+rVV10. Any one molecule's loss can relieve that, so a fast loss may only thin the layer."]}}, "loss_by_H₂O": {"equation": "C₂H₃O₂* + H₂O → AcOH + OH*", "doubts": ["Some of these results are doubtful; see the notes after them."], "top_eV": {"r²SCAN+rVV10": -0.09, "rev-vdW-DF2": -0.03, "optB88-vdW": -0.02, "HSE06-D3(BJ)": 0.04, "ωB97M-V": 0.1, "spread": "0.19 eV"}, "reaction_energy_with_the_by_product_in_the_gas_eV": {"r²SCAN+rVV10": 0.1, "rev-vdW-DF2": 0.1, "optB88-vdW": 0.23, "HSE06-D3(BJ)": 0.15, "ωB97M-V": 0.18, "spread": "0.13 eV (130%)"}, "vibrations": "calculated", "log10_rate_per_molecule_per_second": {"r²SCAN+rVV10": [2.2, 2.0, 1.9], "rev-vdW-DF2": [1.5, 1.4, 1.3], "optB88-vdW": [1.3, 1.3, 1.2], "HSE06-D3(BJ)": [0.7, 0.7, 0.8], "ωB97M-V": [-0.1, 0.1, 0.3], "spread": [2.3, 1.9, 1.6]}, "notes_on_the_results": {"doubts": ["One of its bonds parts where no saddle was located, so its saddle is that of another stage.", "The layer is crowded, in that its weakest molecule gains 0.3 eV less than a lone one in r²SCAN+rVV10. Any one molecule's loss can relieve that, so a fast loss may only thin the layer."]}}}}, "precursor_on_a_full_layer": {"SiO₂": {"note": "These take the layer as given, though r²SCAN+rVV10 doesn't show it to stay at 150 or 250 or 350 °C.", "cell": "1.45 nm², with 126 atoms in the slab and its layer, 1×1 k-points and a cutoff of 540 eV", "whole_molecule": {"held_by": "bonding of its Hf to an inhibitor's O", "shortest_distances_Å": {"its Hf to an inhibitor's O": 2.26}, "height_of_its_Hf_above_the_undisturbed_layer's_highest_heavy_atom_Å": -0.5, "bader_charge_of_the_bound_molecule_e": -0.06, "binding_energy_eV": {"r²SCAN+rVV10": -1.36, "rev-vdW-DF2": -1.12, "optB88-vdW": -1.37, "HSE06-D3(BJ)": -1.37, "ωB97M-V": -1.45, "spread": "0.33 eV (24%)"}, "vibrations": "estimated", "desorption": {"log10_prefactor_per_second_at_250_C": 17.8, "log10_rate_constant_per_second": {"r²SCAN+rVV10": [1.6, 4.7, 6.8], "rev-vdW-DF2": [4.5, 7.1, 8.8], "optB88-vdW": [1.6, 4.7, 6.8], "HSE06-D3(BJ)": [1.5, 4.6, 6.7], "ωB97M-V": [0.6, 3.9, 6.1], "spread": [3.9, 3.2, 2.7]}}}, "fastest_reaction_by_r²SCAN+rVV10_at_250_C": {"equation": "O–H* + HfCl₄ → O–HfCl₃* + HCl", "sort": "exchange of its Cl with the face's O–H", "lengths_at_its_top_Å": {"O–H, parting": 1.53, "H–Cl, forming": 1.38, "Hf–O, forming": 2.15}, "barrier_eV": {"r²SCAN+rVV10": 1.18, "rev-vdW-DF2": 1.18, "optB88-vdW": 1.17, "HSE06-D3(BJ)": 1.29, "ωB97M-V": 1.21, "spread": "0.12 eV (10%)"}, "top_eV": {"r²SCAN+rVV10": -0.18, "rev-vdW-DF2": 0.06, "optB88-vdW": -0.19, "HSE06-D3(BJ)": -0.08, "ωB97M-V": -0.24, "spread": "0.30 eV (167%)"}, "reaction_energy_with_the_by_product_in_the_gas_eV": {"r²SCAN+rVV10": -0.24, "rev-vdW-DF2": -0.1, "optB88-vdW": -0.3, "HSE06-D3(BJ)": -0.29, "ωB97M-V": -0.39, "spread": "0.29 eV (121%)"}, "vibrations": "calculated and from the clean face and estimated", "log10_prefactor_per_second_at_250_C": 13.1, "notes_on_the_results": {"doubts": ["In DFT its products didn't keep the equation's bonds while they lay together on the surface, so only their energy apart is given."]}}, "log10_rate_of_the_fastest_reaction_per_site_per_second": {"r²SCAN+rVV10": [-0.9, 1.1, 0.9], "rev-vdW-DF2": [-1.4, -1.1, -1.1], "optB88-vdW": [-0.8, 1.2, 1.0], "HSE06-D3(BJ)": [-2.1, 0.1, 0.1], "ωB97M-V": [-1.1, 1.4, 1.4], "spread": [1.3, 2.5, 2.5]}, "other_reactions": [{"equation": "[C₂H₃O₂]* + HfCl₄ → Cl* + [C₂H₃O₂]HfCl₃, where the inhibitor's group is in square brackets", "doubts": ["Some of these results are doubtful; see the notes after them."], "r²SCAN+rVV10": {"top_eV": -0.16, "reaction_energy_with_the_by_product_in_the_gas_eV": 0.09}, "notes_on_the_results": {"doubts": ["Its saddle wasn't followed down to the reactants and the products.", "Its saddle is so flat that the precursor's and the reacting atoms' vibrations show no unstable mode, so it may be only a shoulder.", "In the learned potential its products didn't keep the equation's bonds while they lay together on the surface, so only their energy apart is given.", "Other bonds changed too, or an inhibitor was pushed up, and the energies include that."]}}]}}, "precursor_on_a_layer_with_one_molecule_missing": {"SiO₂": {"note": "These take the layer as given, though r²SCAN+rVV10 doesn't show it to stay at 150 or 250 or 350 °C.", "cell": "1.45 nm², with 121 atoms in the slab and its layer, 1×1 k-points and a cutoff of 540 eV", "whole_molecule": {"held_by": "bonding of its Hf to an inhibitor's O", "shortest_distances_Å": {"its Hf to an inhibitor's O": 2.29}, "height_of_its_Hf_above_the_undisturbed_layer's_highest_heavy_atom_Å": -0.5, "bader_charge_of_the_bound_molecule_e": -0.04, "binding_energy_eV": {"r²SCAN+rVV10": -1.27, "rev-vdW-DF2": -1.01, "optB88-vdW": -1.25, "HSE06-D3(BJ)": -1.24, "ωB97M-V": -1.35, "spread": "0.34 eV (27%)"}, "vibrations": "estimated", "desorption": {"log10_prefactor_per_second_at_250_C": 17.7, "log10_rate_constant_per_second": {"r²SCAN+rVV10": [2.7, 5.5, 7.5], "rev-vdW-DF2": [5.7, 8.0, 9.6], "optB88-vdW": [2.9, 5.7, 7.6], "HSE06-D3(BJ)": [3.0, 5.8, 7.7], "ωB97M-V": [1.7, 4.8, 6.8], "spread": [4.0, 3.2, 2.8]}}}, "fastest_reaction_by_r²SCAN+rVV10_at_250_C": {"equation": "O–H* + HfCl₄ → O–HfCl₃* + HCl", "sort": "exchange of its Cl with the face's O–H", "lengths_at_its_top_Å": {"O–H, parting": 1.53, "H–Cl, forming": 1.36, "Hf–O, forming": 2.08}, "barrier_eV": {"r²SCAN+rVV10": 0.77, "rev-vdW-DF2": 0.74, "optB88-vdW": 0.75, "HSE06-D3(BJ)": 0.79, "ωB97M-V": 0.83, "spread": "0.09 eV (12%)"}, "top_eV": {"r²SCAN+rVV10": -0.5, "rev-vdW-DF2": -0.27, "optB88-vdW": -0.5, "HSE06-D3(BJ)": -0.45, "ωB97M-V": -0.51, "spread": "0.24 eV (48%)"}, "reaction_energy_with_the_by_product_in_the_gas_eV": {"rev-vdW-DF2": -0.32, "optB88-vdW": -0.49, "HSE06-D3(BJ)": -0.51, "ωB97M-V": -0.57}, "desorption_barrier_of_the_by_product_eV": {"rev-vdW-DF2": 0.23, "optB88-vdW": 0.32}, "vibrations": "calculated and from the clean face and estimated", "log10_prefactor_per_second_at_250_C": 13.1}, "log10_rate_of_the_fastest_reaction_per_site_per_second": {"r²SCAN+rVV10": [3.8, 3.9, 3.4], "rev-vdW-DF2": [2.8, 2.1, 1.7], "optB88-vdW": [3.9, 3.9, 3.4], "HSE06-D3(BJ)": [3.7, 3.7, 3.1], "ωB97M-V": [3.2, 3.9, 3.5], "spread": [1.1, 1.8, 1.8]}, "other_reactions": [{"equation": "[C₂H₃O₂]* + HfCl₄ → Cl* + [C₂H₃O₂]HfCl₃, where the inhibitor's group is in square brackets", "r²SCAN+rVV10": {"top_eV": 0.18, "reaction_energy_with_the_by_product_in_the_gas_eV": 0.06}}]}}, "comparison": {"about": "These are calculated steps on ideal slabs, and no forecast of whether or where a film grows, even where the methods agree. A rule that we built on such steps called 22 of 50 published cases of selective deposition rightly (44%), where always saying “no selectivity” gets 25. What follows comes from the same states as the rates above. The precursor's uptake is how often an empty site gains it for at least a second. Where the bound molecule stays that long, every collision is assumed to count, less any that a calculated saddle before that state turns back. Otherwise it's the collisions times the chance of its likeliest reaction that leaves its central atom there. It has a range where a product can fall back or carry that atom off, or where the whole molecule, if it ignored its neighbours, would fill most sites but leaves within a second, as the further step that uses that state up takes a second or no time. Where r²SCAN+rVV10 has a by-product leave within that second, its calculated exit is the further step, and gives no range. By our own criterion the inhibitor stays where a lone molecule takes the layer's form within 100 s at 100 Pa, and then can't return to the gas within a second. A form that loses an H to a metal, or an acidic one to a bare metallic nitride's N or a metal's adsorbed O (whose hop to the metal is assumed), stays instead unless it's over 0.2 eV uphill in free energy, with that H adsorbed or gone as H₂ at 0.1 Pa, and always where we lack the H's energy. The layer is then taken to be complete, unless heat removes one of its molecules, or takes one over the top of a scission on a metal (other than a β hydrogen's), within a second, which may only thin it, and the precursor then has no rate. Nor has it where a form that wouldn't last crosses such a top, or loses one of two fragments other than H, sooner than it returns to the gas. Otherwise, where no form stays the surface is taken to be clean, though a few molecules may still break there, and where only another form does, whose layer wasn't calculated, the precursor has no rate. A layer is full by our own cut-off on what a further molecule gains, and a missing molecule's site is as it was before the inhibitor came. Further bonds, cross-links and reactions of a molecule's leftover ligands are left out, and only a few sorts of loss were searched. A form that has given off a by-product is assumed not to return, though on a hydroxylated oxide it might, by taking a neighbouring OH's proton.", "the_inhibitor's_fate": {"oxidised TiN": {"r²SCAN+rVV10": ["reacts too slowly to stay", "reacts too slowly to stay", "reacts too slowly to stay"], "rev-vdW-DF2": ["reacts too slowly to stay", "reacts too slowly to stay", "reacts too slowly to stay"], "optB88-vdW": ["reacts too slowly to stay", "reacts too slowly to stay", "reacts too slowly to stay"]}, "SiO₂": {"r²SCAN+rVV10": ["is thinned by heat", "is thinned by heat", "is thinned by heat"], "rev-vdW-DF2": ["is thinned by heat", "is thinned by heat", "is thinned by heat"], "optB88-vdW": ["is thinned by heat", "is thinned by heat", "is thinned by heat"], "HSE06-D3(BJ)": ["stays", "is thinned by heat", "is thinned by heat"], "ωB97M-V": ["is thinned by heat", "is thinned by heat", "is thinned by heat"]}}, "log10_of_the_precursor's_uptake_on_oxidised TiN_over_that_on_SiO₂": {"without the inhibitor": {"r²SCAN+rVV10": [0.0, 0.0, -0.1], "rev-vdW-DF2": [-0.1, -0.2, -0.2], "optB88-vdW": [0.0, 0.0, -0.1], "spread": [0.1, 0.2, 0.1]}}, "at_250_C": {"the inhibitor": "By r²SCAN+rVV10, on oxidised TiN the inhibitor reacts too slowly to stay, and on SiO₂ it is thinned by heat. On oxidised TiN that is the result of our closed, ordered layer of O, and a disordered oxide may well take the inhibitor up. On SiO₂ heat removes a better-held molecule of the layer in about 10^-3 s (C₂H₃O₂* + H* → AcOH, +1.6 eV), but that uses up the acidic H, and so only thins it. What that leaves can differ from the calculated gap. On SiO₂ H₂O removes a better-held molecule of the layer in very roughly 10^-2 s (C₂H₃O₂* + H₂O → AcOH + OH*, +0.1 eV). What that leaves can differ from the calculated gap.", "without the inhibitor": "By r²SCAN+rVV10, on oxidised TiN the precursor is taken up by reacting (O–H* + HfCl₄ → O–HfCl₃* + HCl), at very roughly 10^4 s⁻¹. On oxidised TiN the top is approximate, so the rate is rough. On oxidised TiN part of that reaction's way has no calculated top, so the rate may be too high. On SiO₂ the precursor is taken up by reacting (O–H* + HfCl₄ → O–HfCl₃* + HCl), at about 10^4 s⁻¹. Its calculated uptake is within tenfold on the two by all 3 methods. It's over 1 s⁻¹ on both by all 3 methods."}}}